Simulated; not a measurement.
{"formula": "Pd2PtCu5", "space_group": "I4/mmm", "property": "Bader charges", "method": {"name": "r²SCAN, with Bader's analysis of the density", "program": "our DFT code", "known_error": "In our tests on over 100 crystals, our DFT code's and VASP's mean charges of an element differed by 0.01 e in the median, and by about 0.3 e at most, in perchlorates, where our DFT code's match a calculation with all the electrons."}, "notes": ["Sites are numbered by element in the order of the structure's list, and are given only where an element's atoms differ by 0.05 e or more.", "A Bader charge is not an oxidation state: in a salt it's usually smaller, and in an alloy it also counts how the atoms share the space.", "Our own script averages the atoms' charges, and gives any maximum of the density on a bond between two like atoms of a non-metal or metalloid to those atoms.", "Electrons between the atoms, as in an electride, count as an atom's unless the density has a maximum there.", "The values leave out spin–orbit coupling."], "values": {"mean_charges_e": {"Pd": -0.27, "Pt": -0.61, "Cu": 0.23}, "charges_of_unlike_sites_e": {"Cu1": 0.19, "Cu2": 0.24}, "mean_basin_volumes_Å3": {"Pd": 15.3, "Pt": 17.6, "Cu": 11.0}}, "structure": {"cell": {"a": 5.913, "c": 5.897}, "sites": [["Pd", "4c", 0, 0.5, 0], ["Pt", "2a", 0, 0, 0], ["Cu", "2b", 0, 0, 0.5], ["Cu", "8f", 0.25, 0.25, 0.25]], "relaxed_in": "r²SCAN", "starting_structure": "a calculated one from the Alexandria database"}, "ground_state": {"method": "r²SCAN", "program": "our DFT code", "energy_above_hull_meV_per_atom": 16, "magnetic_order": "none"}, "notes_on_the_results": {"notes": ["The remaining notes are on the crystal's structure and ground state.", "Another structure of this formula, one from Alexandria in space group I4/mmm too but with its atoms arranged differently, lies 6 meV per atom below the crystal."]}, "run_times": {"this_property": ["Our DFT code, r²SCAN single point with Bader charges (8 atoms, 864 k-points): 39 s on 4 vCPUs (Intel Xeon)."]}}